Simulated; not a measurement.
{"formula": "Tl", "space_group": "P6_3/mmc", "property": "relaxed structure and ground state", "method": {"name": "B3LYP", "program": "dft", "in_general": "The crystal is relaxed with density functional theory in a plane-wave PAW code, using B3LYP, a hybrid functional that was fitted to molecules, with a fifth of exact exchange, with spin. DFT starts from a learned potential's guess (PET-MAD or PET-OMat) where that lies near the starting structure, and from the starting structure too where the guess goes far. A few collinear magnetic orders are tried wherever a moment survives, and the relaxation keeps the starting symmetry unless such an order lowers it. All this is at 0 K, for perfectly ordered crystals, without zero-point energy, spin–orbit coupling, a Hubbard U or long-range dispersion forces. Here r²SCAN relaxes each crystal first and searches its magnetic orders. B3LYP then relaxes it again on a coarser k-mesh, and its energy is corrected to the usual mesh by the change that r²SCAN shows between the two. In HSE06, where we tested it, that leaves an error of about 2 meV per atom in an insulator, and up to 20 in a metal. Where both functionals give a crystal no moments and a gap of over 0.15 eV, and r²SCAN shows that the coarser mesh displaces its structure, that is corrected in the same way."}, "notes": ["B3LYP began from r²SCAN's result, and ran on a coarser k-mesh. Its energy is corrected to the usual mesh by the change that r²SCAN shows between the two, which in a metal leaves it uncertain by 5 to 20 meV per atom."], "values": {"volume_Å3_per_atom": 33.34, "density_g_per_cm3": 10.18, "formation_energy_eV_per_atom": 0.0, "band_gap_eV": 0.0, "magnetic_order": "none"}, "structure": {"cell": {"a": 3.692, "c": 5.648}, "sites": [["Tl", "2c", "1/3", "2/3", 0.25]], "relaxed_in": "B3LYP", "starting_structure": "a measured one from the Crystallography Open Database", "before_relaxation": {"space_group": "P6_3/mmc", "cell": {"a": 3.456, "c": 5.525}, "sites": [["Tl", "2c", "1/3", "2/3", 0.25]]}}, "measured": ["Measured at 297 K: a = 3.456 Å and c = 5.525 Å (Wyckoff, Crystal Structures, volume 1, 1963; COD 9008519). The relaxed volume is 16.7% larger."], "notes_on_the_results": {"notes": ["Relaxed Tl: space group P6_3/mmc, 2 atoms in the primitive cell, 33.34 Å³ per atom, 10.18 g/cm³", "Neighbours: Tl has 12 Tl (6 at 3.54 and 6 at 3.69 Å) [anticuboctahedron].", "Formation energy: 0.000 eV per atom, from hcp Tl (space group P6_3/mmc).", "Magnetism: no moments.", "r²SCAN had relaxed the crystal to 30.10 Å³ per atom.", "Band gap (B3LYP): none, so it is a metal."]}, "run_times": {"this_calculation": ["r²SCAN single point, 3 runs (2 atoms): from 5 s (196 k-points, spin-polarised) to 10 s (3,888 k-points) on 4 vCPUs (Intel Xeon), summing to 21 s.", "r²SCAN relaxation, 2 runs (2 atoms, 6 steps): 13 s (1,764 k-points) and 18 s (4,332 k-points) on 4 vCPUs.", "B3LYP relaxation (2 atoms, 847 k-points, 5 steps): 1.9 min on 16 vCPUs (AMD EPYC).", "Together these used 34 vCPU-minutes."]}}